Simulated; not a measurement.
{"formula": "LaYZn2As2O2", "space_group": "P4mm", "property": "Seebeck coefficient against doping and temperature", "of": {"carriers": "electrons"}, "method": {"name": "Boltzmann equation at a constant relaxation time, on HSE06's bands with spin–orbit coupling, as our own script fitted them to its levels and r²SCAN's", "program": "The DFT code and BoltzTraP2 26.3.1", "known_error": "In our only tests with gaps over 1 eV in r²SCAN, on three oxides and TiCoSb, whose gaps reach 2.2 eV, it fell short of all 14 measured coefficients, typically by a third. Our checks add no k-points between the lines that a note describes, so a value can occasionally be off by several times what they show, above all where many bands cross near an edge, as in a supercell."}, "notes": ["Each mass is that of one parabolic band with as many electrons and the same conductivity or Seebeck coefficient.", "The values without an axis are for grains of all orientations side by side.", "While one sign of carrier conducts, the coefficient depends on how the relaxation time changes with energy, and not on its length. The second set of values has scattering in proportion to the density of states, which in doped crystals missed measurements by more, nearly always falling short, and sometimes had the wrong sign.", "Doping only moves the Fermi level in the static crystal's bands, which is crude at 10²¹ per cm³. Phonon drag and polarons are left out, and whether the crystal can be so doped or so heated isn't calculated.", "The remaining notes are on the crystal's structure and ground state.", "The gap in r²SCAN is typically 20 to 30% too narrow, by our tests."], "values": {"net_doping_per_cm3": [1e+18, 1e+19, 1e+20, 1e+21], "seebeck_coefficient_microvolt_per_K": {"300 K": [-365, -183, -99, -41], "600 K": [-516, -327, -183, -77], "900 K": [-616, -421, -246, -106]}, "seebeck_coefficient_with_scattering_by_density_of_states_microvolt_per_K": {"300 K": [-307, -119, -14, -28], "600 K": [-401, -208, -59, -48], "900 K": [-478, -284, -116, -63]}, "seebeck_coefficient_by_axis_microvolt_per_K": {"a": {"300 K": [-365, -182, -99, -41], "600 K": [-515, -326, -182, -77], "900 K": [-616, -421, -246, -107]}, "c": {"300 K": [-373, -190, -103, -39], "600 K": [-525, -335, -188, -70], "900 K": [-620, -424, -247, -94]}}, "conductivity_over_relaxation_time_1e18_per_ohm_m_s": {"300 K": [0.097, 0.94, 8.0, 59], "600 K": [0.083, 0.82, 7.4, 59], "900 K": [0.073, 0.72, 6.8, 58]}, "conductivity_over_relaxation_time_by_axis_1e18_per_ohm_m_s": {"a": {"300 K": [0.13, 1.3, 11, 80], "600 K": [0.11, 1.1, 10, 79], "900 K": [0.099, 0.98, 9.3, 78]}, "c": {"300 K": [0.025, 0.25, 2.2, 18], "600 K": [0.023, 0.23, 2.1, 18], "900 K": [0.021, 0.21, 2.0, 17]}}, "undoped_seebeck_coefficient_microvolt_per_K": {"900 K": -178}, "undoped_seebeck_coefficient_with_scattering_by_density_of_states_microvolt_per_K": {"900 K": -544}, "undoped_seebeck_coefficient_by_axis_microvolt_per_K": {"a": {"900 K": -152}, "c": {"900 K": -496}}, "undoped_conductivity_over_relaxation_time_1e18_per_ohm_m_s": {"900 K": 0.00071}, "undoped_conductivity_over_relaxation_time_by_axis_1e18_per_ohm_m_s": {"a": {"900 K": 0.00099}, "c": {"900 K": 0.00017}}, "undoped_carriers_of_each_sign_per_cm3": {"900 K": 5800000000000000.0}, "fermi_level_above_the_conduction_band_bottom_eV": {"300 K": [-0.04, 0.03, 0.16, 0.38], "600 K": [-0.16, -0.03, 0.12, 0.37], "900 K": [-0.31, -0.13, 0.07, 0.36]}, "conductivity_mass_in_electron_masses": {"300 K": [0.29, 0.3, 0.35, 0.47], "600 K": [0.34, 0.34, 0.38, 0.48], "900 K": [0.39, 0.39, 0.41, 0.49]}, "seebeck_mass_in_electron_masses": {"300 K": [0.37, 0.38, 0.77, 1.4], "600 K": [0.6, 0.63, 0.89, 1.3], "900 K": [0.86, 0.88, 1.0, 1.3]}, "highest_power_factor_over_relaxation_time_1e10_W_per_m_K2_s": {"300 K": 11, "600 K": 37, "900 K": 67}, "doping_at_that_power_factor_per_cm3": {"300 K": 5e+20, "600 K": 6e+20, "900 K": 7e+20}, "seebeck_coefficient_at_that_power_factor_microvolt_per_K": {"300 K": -60, "600 K": -101, "900 K": -126}, "with_a_coefficient_of_at_least_100_microvolt_per_K": {"highest_power_factor_over_relaxation_time_1e10_W_per_m_K2_s": {"300 K": 7.6}, "doping_at_that_power_factor_per_cm3": {"300 K": 9e+19}, "seebeck_coefficient_at_that_power_factor_microvolt_per_K": {"300 K": -101}}, "gap_of_these_bands_eV": 1.49}, "structure": {"cell": {"a": 4.014, "c": 9.005}, "sites": [["La", "1a", 0, 0, 0], ["Y", "1b", 0.5, 0.5, 0.2555], ["Zn", "2c", 0.5, 0, 0.6294], ["As", "1a", 0, 0, 0.456], ["As", "1b", 0.5, 0.5, 0.8042], ["O", "2c", 0.5, 0, 0.1415]], "relaxed_in": "r²SCAN", "starting_structure": "a calculated one from the Open Quantum Materials Database"}, "ground_state": {"method": "r²SCAN", "program": "dft", "energy_above_hull_meV_per_atom": 10, "magnetic_order": "none"}, "notes_on_the_results": {"notes": ["The bands are r²SCAN's, corrected by a fit to HSE06's own levels at 65 k-points. Near the edges the fit misses a point that is left out of it by about 5 meV, on average.", "The bands have a gap of 1.49 eV, against a gap of 1.05 eV in r²SCAN with spin–orbit coupling. HSE06 places f bands only roughly, so these results would be unreliable if the narrow f bands of La lay near a band edge, which this calculation doesn't tell.", "Within 0.3 eV of their bottom, the conduction bands have minima at Γ (one valley), at Γ (one valley, 0.13 eV higher) and at M (one valley, 0.20 eV higher). Valleys with a barrier of under 15 meV between them count as one. Where two bands cross, the interpolation can make the crossing look like a valley.", "The sums count the calculated bands' states within 1.2 eV of the band edges, with BoltzTraP2's limit on the Fermi function's argument (fd._FD_XMAX) set to 60. For the second set, our script finds the mean squared velocity at each energy in bins of 0.005 meV, on up to eight randomly shifted k-meshes.", "BoltzTraP2 interpolated the bands from 838 k-points that symmetry leaves distinct, and misses further points near the edges by about 1 meV. The crystal's lattice planes lie up to 9.0 Å apart, so each k-point near a band edge was put on a line of 16 across the zone, at right angles to those planes. As a check, the sums were repeated with lines of half as many, and with a Fourier series that is smoother from one line to the next, each time with other random shifts. That changes the given tables of Seebeck coefficients and conductivities by 1% or less, with a coefficient's size taken as at least 86 μV/K and at most 500.", "The undoped values hang on the gap, and the coefficient above all on the assumption that electrons and holes have the same relaxation time. At 900 K they hold only for a perfect crystal, since a real one's defects can outnumber so few carriers. At 300 and 600 K so few carriers cross the gap that they aren't given.", "The highest power factor is sought among the dopings of 10¹⁷ to 10²¹ per cm³ that give the coefficient the carriers' own sign, and leave the Fermi level within 0.5 eV of the gap. At 300 K its coefficient is under 100 μV/K in size, so the carriers' own conduction of heat would leave a poor thermoelectric."]}, "run_times": {"this_property": ["r²SCAN+SOC single point with band energies, 3 runs (8 atoms, 64 k-points): from 13 s (bands at 40 k-points) to 24 s (bands at 130 k-points) on 16 vCPUs (AMD EPYC), summing to 57 s.", "r²SCAN+SOC single point with band energies, 4 runs (8 atoms, 64 k-points): from 20 s (bands at 10 k-points) to 30 s (bands at 22 k-points) on 4 vCPUs (AMD EPYC), summing to 94 s.", "Gaussian-process model of a hybrid's correction to the bands, 4 runs: 1 to 2 s each on 4 vCPUs (Intel Xeon), summing to 6 s.", "HSE06+SOC single point with band energies, 3 runs (8 atoms, 32 k-points, light settings): from 64 s (bands at 17 k-points) to 90 s (bands at 21 k-points) on 16 vCPUs (AMD EPYC), summing to 3.8 min.", "r²SCAN+SOC single point with band energies, 4 runs (8 atoms, 64 k-points): from 28 s (bands at 141 k-points) to 34 s (bands at 142 k-points) on 16 vCPUs (Intel Xeon), summing to 2.1 min.", "BoltzTraP2, band interpolation and Boltzmann transport, 3 runs (8 atoms, 14 bands): from 29 s to 45 s (both of those: 838 irreducible k-points) on 4 vCPUs (AMD EPYC), summing to 1.8 min.", "BoltzTraP2, band interpolation and search for valleys (8 atoms, 14 bands, 278 irreducible k-points): 20 s on 4 vCPUs (AMD EPYC).", "Together these used 2.1 vCPU-hours."]}}